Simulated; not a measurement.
{"formula": "HfGe2O6", "space_group": "C2/c", "property": "point defect", "of": {"defect": "Ge on Hf's site"}, "method": {"name": "r²SCAN supercell at one k-point, searched from several starting structures in PBEsol, relaxed in VASP, given its energies by single points in our DFT code, corrected for its size, and set against HSE06's band edges", "program": "VASP 6.6.1 for the supercells' structures, with our DFT code for their energies, our DFT code for the band edges and the permittivity, and pydefect 0.10.1 for the correction", "known_error": "This sort of defect wasn't checked systematically, but donors' levels deeper than 0.1 eV were 0.4 eV from measured ones on average, and anion vacancies' 0.6 eV, and localised holes were up to 0.8 eV too deep; formation energies were 0.5 eV off for Schottky and Frenkel pairs, nearly all in halides, and a like calculation of neutral oxygen vacancies was 0.8 eV off. All those tests but the oxygen vacancies' had VASP's energies for the supercells, and not our DFT code's. The cells weren't relaxed again in our DFT code, which would usually change the energies only slightly. A capture's relaxation and emission peak are more sensitive to that."}, "notes": ["Charges from +2 to −2 were calculated, in a supercell of 72 atoms whose images lie 10.2 Å apart. There, at one mean-value k-point, away from Γ, VASP relaxed 18 defect structures with PBEsol, and then, with r²SCAN, the best at each charge that the defect held. A relaxation stops, often at its first step in the second functional, once it is predicted to gain under 4 meV more in the first or 8 meV in the second, and that gain is counted. One that runs out of steps may have up to 50 meV left. The size correction (after Kumagai and Oba) uses a static permittivity of 7.5 to 9.1 by axis.", "An electron that might trap itself beside it wasn't sought. Only the nearest neighbours are listed, so longer bonds may be left out. HSE06 often makes so wide a gap too narrow, by a few tenths of an eV or, in the widest, by over 2 eV, so levels may lie further from one edge or both than is given, and one just inside the true gap may be missed. The edges' error also passes into the formation energies of charged states, and of those with a shallow or localised carrier.", "The remaining notes are on the crystal's structure and ground state.", "The gap in r²SCAN is typically 20 to 30% too narrow, by our tests."], "caution": "Some of these results are doubtful; see the notes after them.", "values": {"host_band_gap_eV": 5.96, "stable_charges": [1, 0, -2], "transition_levels": [{"charges": "+1/0", "above_valence_band_eV": 1.08, "below_conduction_band_eV": 4.89, "kind": "hole localised at the defect"}, {"charges": "0/-2", "above_valence_band_eV": 4.91, "below_conduction_band_eV": 1.05}], "formation_energy_with_fermi_level_at_valence_band_top_eV": {"+2": null, "+1": -0.13, "0": 0.95, "-1": 5.97, "-2": 10.78}, "formation_energy_with_fermi_level_in_mid_gap_eV": 0.95, "growth_for_these_energies": {"favours_the_defect": "most", "chemical_potentials_from_elements_at_0_K_eV": {"Ge": 0.0, "Hf": -6.06}, "in_equilibrium_with": ["the phases into which the crystal would decompose, in its place", "solid GeO₂ from the Materials Project", "solid HfGeO₄ from the Materials Project"]}, "unpaired_electrons": {"+1": 1, "0": 0, "-2": 0}, "capture_of_a_carrier": {"charge_before": -2, "captures": "hole", "zero_phonon_line_eV": 4.81, "relaxation_energy_eV": 1.29, "mean_phonon_energy_meV": 59, "huang_rhys_factor": 22.0, "classical_barrier_to_nonradiative_capture_eV": 2.38, "emission_peak_if_radiative_eV": 3.51, "emission_width_at_300_K_eV": 0.72}}, "structure": {"cell": {"a": 10.187, "b": 9.296, "c": 5.649, "beta": 109.46}, "sites": [["Hf", "4e", 0, 0.107, 0.25], ["Ge", "8f", 0.2012, 0.417, 0.2505], ["O", "8f", 0.1147, 0.0627, 0.6298], ["O", "8f", 0.134, 0.4913, 0.953], ["O", "8f", 0.1456, 0.2405, 0.2303]], "relaxed_in": "r²SCAN", "starting_structure": "a calculated one from the Alexandria database"}, "ground_state": {"method": "r²SCAN", "program": "our DFT code", "energy_above_hull_meV_per_atom": 63, "magnetic_order": "none"}, "notes_on_the_results": {"notes": ["Aligned by the mean electrostatic potential, HSE06's valence-band top lies 0.82 eV below r²SCAN's, and its conduction-band bottom 0.38 eV above r²SCAN's, whose gap is 4.76 eV with the supercell's settings. These values leave out spin–orbit coupling, which hardly changes the ground state's gap. Unless it is said below, a deep level stays put while those edges move, so its depth changes by that edge's shift.", "The formation energies and levels are from single points in our DFT code with r²SCAN, at the same k-point, on the structures that VASP relaxed: the perfect cell's and the defect's at charges of +2, 0, −1 and −2, and also as the trapped hole distorts it. The elements' energies are our DFT code's too, as the chemical potentials are. The structures, the spins, the orbitals that decide which states count and the relaxation that follows a capture are VASP's. So are r²SCAN's own gap and band edges above, and the energy by which the perfect crystal traps a carrier, which therefore compares only roughly with the energies here.", "At the level (+1/0) the hole is localised on a single O (one with 2 Ge neighbours). Its energy is taken from the orbital that it empties, in the distorted cell with that orbital filled, since r²SCAN would spread it out, and moves with the valence-band top from r²SCAN to HSE06. The level (0/−2) takes more than one electron at once (negative U), and there the charge −1 lies 0.11 eV higher.", "At a charge of 0, it has 6 O at 1.85 to 2.04 Å, where Hf had 6 O at 1.97 to 2.20 Å. At a charge of −2, it has 4 O at 2.03 to 2.33 Å, where Hf had 6 O at 1.97 to 2.20 Å (of which 2 O are now 2.50 Å away). At a charge of +1 the defect has the localised hole. 85% of its orbital is on one O. The O's 2 bonds to Ge, of 1.77 to 1.85 Å, lengthen by between 0.09 and 0.22 Å. The angle between those two bonds opens from 145° to 156°.", "At a charge of +2 it or the atoms near it can rearrange, but the best such structure that was found didn't come out stable: it has 6 O at 1.86 to 2.04 Å, where Hf had 6 O at 1.97 to 2.20 Å, and lies 0.3 Å off the site, and 2 O atoms have moved 0.9 Å off their sites, and two O have formed a bond of 1.56 Å.", "These energies put the crystal 63 meV per atom above its competing phases of other formulas, so it is taken as level with them, which narrows the chemical potentials' range or fixes them.", "At a charge of −2 the defect can capture a hole from the valence-band top, which frees 4.81 eV. The atoms then move, by 4.4 amu^½ Å in mass-weighted distance, and give 1.29 eV to phonons, so the emission peaks at 3.51 eV. Of that relaxation, 0.35 eV is the correction for the cell's size, mostly for the ions' polarisation beyond it. The motion and its forces are only those within the cell. By the forces that set off that motion, the phonons' mean energy is 59 meV, and so the Huang–Rhys factor is 22. That makes the band 0.65 eV wide at half its height in the cold, and 0.72 eV at 300 K. The two states' parabolas cross 2.4 eV up, which is the classical barrier to capture without light. Any error in HSE06's gap passes into these energies. This capture is at the level (−1/−2), 4.81 eV above the valence-band top and 1.16 eV below the conduction-band bottom. That isn't among the levels above, since the state at a charge of −1 misses being stable by 0.11 eV where it comes nearest. In that state, with one unpaired electron and 41% of the atoms' spin on one Ge, it has 6 O at 1.88 to 2.30 Å, where Hf had 6 O at 1.97 to 2.20 Å. Stiff modes rule the phonons' mean energy, so the Huang–Rhys factor is a lower bound. The hole is taken from its band's edge, though by this method it first traps itself in this crystal, by 0.87 eV, which would lower the zero-phonon line by as much. In our tests in GaN, this method's emission peaks were 0.15 to 0.9 eV too low.", "By this method a hole also traps itself in the perfect crystal, by 0.87 eV, so no more than the rest of its depth binds it to the defect.", "O₂ is taken as no richer than at 1000 K and 1 bar, and all else is at 0 K. With the Fermi level near enough to the valence-band top, or less than 0.58 eV below the conduction-band bottom, its energy is below zero, so it would form until it had pushed the Fermi level back. No growth is in equilibrium with so unstable a crystal. Its own atoms' chemical potentials are on average 0.06 eV higher than those that are used, and one element's may be many times that, which would shift the formation energies, but not the levels.", "With two or more holes, this defect may have a lower structure than the search found, since the atoms around it can then bond or move in more ways than were tried. So the values that this is likeliest to change aren't given, and the others are for the structures that were found."]}, "run_times": {"this_property": ["Our DFT code, r²SCAN single point, 7 runs: from 16 s (18 atoms, 36 k-points) to 63 s (72 atoms, 1 k-point) on 4 vCPUs (Intel Xeon), summing to 4.7 min.", "Our DFT code, HSE06 single point (18 atoms, 24 k-points): 44 s on 16 vCPUs (AMD EPYC).", "Our DFT code, r²SCAN single point with band energies, 2 runs (18 atoms, 75 k-points): 16 s (bands at 4 k-points) and 27 s (bands at 14 k-points) on 4 vCPUs.", "Our DFT code, r²SCAN DFPT Γ-point phonons, permittivity and Born charges with their ground state (18 atoms, 36 k-points, further k-points of its own for the field's response): 46 s on 16 vCPUs (AMD EPYC).", "pydefect, finite-size charge corrections, 25 runs: 2 to 5 s each on 4 vCPUs (AMD EPYC), summing to 75 s.", "Its runs, timed or not, include those on the perfect crystal, and any on an element, but not those behind its hull of competing phases."]}}